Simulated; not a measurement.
{"formula": "InICl2", "space_group": "C2/m", "property": "orbital make-up of the electronic states", "method": {"name": "r²SCAN+rVV10, with Löwdin's projections of the states", "program": "our DFT code", "known_error": "In our tests on 61 crystals, our DFT code and VASP agreed within 0.05 eV on a centre and 1 point on a share nine times in ten, but another choice of orbitals often changes a share by 10 to 60% of itself, and typically moves a centre by 0.1 eV, or by 0.3 for an early metal's d and 0.7 for a metal's p."}, "notes": ["Our DFT code projects the states on free atoms' orbitals, made orthogonal by Löwdin's method, and our own script averages over energy, so counts and shares are approximate.", "A shell's centre is the mean energy of the middle 80% of its filled states, over all its element's atoms, and its marks are the means around their 10% and 90% points. Its count includes its share of the bonds, so a formally empty shell has one too.", "Energies are from the valence-band top, and states are counted down to −17 eV. A shell may have gaps between its marks, so its centre is a mean and needn't be a level. Weight in a distant band can pull a mark far out, and the centre too.", "The shares of the highest filled and the lowest empty state are means over any states that are degenerate with them. Those within 0.3 eV can differ, since a flatter band nearby can outweigh that state.", "The rest of the states lies in shells that aren't named, such as most elements' outer s, or in no orbital, as between the atoms.", "These states are calculated without spin–orbit coupling, which would split I 5p and In 5p.", "The remaining notes are on the crystal's structure and ground state.", "The gap of a halide in r²SCAN+rVV10 is typically 25 to 35% too narrow, by our tests.", "With spin–orbit coupling a gap in r²SCAN+rVV10 is usually too narrow, so it needn't be nearer the real one than the gap without."], "structure": {"cell": {"a": 6.423, "b": 12.177, "c": 6.425, "beta": 101.76}, "sites": [["In", "4g", 0, 0.1666, 0], ["I", "4i", 0.2229, 0, 0.2738], ["Cl", "8j", 0.2199, 0.3148, 0.2285]], "relaxed_in": "r²SCAN+rVV10", "starting_structure": "a calculated one from the Open Quantum Materials Database"}, "values": {"filled_shells": {"In 5s": {"electrons_per_atom": 0.9, "centre_eV": -5.89, "lower_mark_eV": -13.7, "upper_mark_eV": -3.9}, "In 5p": {"electrons_per_atom": 1.5, "centre_eV": null, "lower_mark_eV": null, "upper_mark_eV": -1.7}, "I 5p": {"electrons_per_atom": 5.1, "centre_eV": -1.02, "lower_mark_eV": -3.3, "upper_mark_eV": -0.1}, "Cl 3p": {"electrons_per_atom": 5.4, "centre_eV": -2.23, "lower_mark_eV": -4.3, "upper_mark_eV": -1.0}}, "shares_within_0.3_eV_of_the_valence_band_top_percent": {"I 5p": 89, "Cl 3p": 9, "In 5p": 1, "the rest": 1}, "shares_within_0.3_eV_of_the_conduction_band_bottom_percent": {"In 5s": 49, "I 5p": 24, "Cl 3p": 18, "In 5p": 2, "the rest": 6}, "shares_of_the_highest_filled_state_percent": {"I 5p": 88, "Cl 3p": 10, "In 5p": 1, "the rest": 2}, "shares_of_the_lowest_empty_state_percent": {"In 5s": 50, "I 5p": 24, "Cl 3p": 18, "In 5p": 1, "the rest": 7}}, "ground_state": {"method": "r²SCAN+rVV10", "program": "our DFT code", "energy_above_hull_meV_per_atom": 2, "magnetic_order": "none"}, "notes_on_the_results": {"notes": ["Part of In 5p lies far down, among the s bands, which pull its lower mark down to −15.0 eV, and can pull its centre too, which comes out at −6.49 eV, so neither is given as a value."]}, "run_times": {"this_property": ["Our DFT code, r²SCAN+rVV10 single point with density of states (8 atoms, 100 k-points, 900-point k-mesh for the density of states): 46 s on 16 vCPUs (Intel Xeon)."]}}